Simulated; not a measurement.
{"formula": "K3Ag2MgF9", "space_group": "P4/mmm", "property": "relaxed structure and formation energy", "method": {"name": "r²SCAN", "program": "dft", "known_error": "On oxides and halides in our tests, it missed measured formation enthalpies by 0.07 eV per atom and volumes by 1% on average. Its competing phases and elements may have used any of our builds. Put on one zero, their energies agreed within 0.13 meV per atom in nine of ten, but about one magnetic run in fifty ended in another state."}, "notes": ["A learned potential took the relaxation's first steps, and DFT finished it. No distortion of lower symmetry was looked for, except any that an order of spins or orbitals brings, so the crystal may be unstable against one.", "The hull is built from a list of measured and predicted phases of these elements, in the same method. Most of those were relaxed by a learned potential and then loosely by DFT, which in a few left the potential's cell as it was.", "In our tests the cohesive energies of 22 transition metals missed by 0.4 eV per atom on average, and a compound carries its elements' errors in proportion.", "The states at the Fermi level are averaged over about 0.1 eV.", "A label such as K1 counts that element's sites, in the structure's order.", "The formation energy is relative to bcc K, fcc Ag, hcp Mg and F₂ molecules.", "Our list of phases has no other structure of this formula, so none was compared."], "caution": "Some of these results are doubtful; see the notes after them.", "structure": {"cell": {"a": 4.194, "c": 12.849}, "sites": [["K", "1a", 0, 0, 0], ["K", "2g", 0, 0, 0.3458], ["Ag", "2h", 0.5, 0.5, 0.1729], ["Mg", "1d", 0.5, 0.5, 0.5], ["F", "1c", 0.5, 0.5, 0], ["F", "2e", 0, 0.5, 0.5], ["F", "2h", 0.5, 0.5, 0.35], ["F", "4i", 0, 0.5, 0.1704]], "relaxed_in": "r²SCAN", "before_relaxation": {"source": "a calculated one, made by putting other elements into a structure from the Materials Project or the Crystallography Open Database and relaxing it with the learned potential PET-OMat", "space_group": "P4/mmm", "cell": {"a": 4.279, "c": 12.966}, "sites": [["K", "1a", 0, 0, 0], ["K", "2g", 0, 0, 0.3453], ["Ag", "2h", 0.5, 0.5, 0.1724], ["Mg", "1d", 0.5, 0.5, 0.5], ["F", "1c", 0.5, 0.5, 0], ["F", "2e", 0, 0.5, 0.5], ["F", "2h", 0.5, 0.5, 0.3493], ["F", "4i", 0, 0.5, 0.1701]]}}, "values": {"formation_energy_eV_per_atom": -2.527, "energy_above_hull_meV_per_atom": 29, "cohesive_energy_eV_per_atom": 3.72, "band_gap_eV": 0.0, "states_at_fermi_level_per_eV_per_atom": 0.21, "unenhanced_sommerfeld_coefficient_mJ_per_K2_per_mol_of_atoms": 0.49, "density_g_per_cm3": 3.88, "volume_Å3_per_atom": 15.07, "magnetic_order": "none", "dimensions_of_bonding": 3, "is_polar": false, "nearest_neighbours_Å": {"Mg–F": 1.93, "Ag–F": 2.1, "K–F": 2.88}, "neighbours": {"K1": "12 F (4 at 2.97 and 8 at 3.03 Å) [KF₁₂ cuboctahedron]", "K2": "12 F (4 at 2.88, 4 at 2.97 and 4 at 3.08 Å) [KF₁₂ cuboctahedron]", "Ag": "6 F (4 at 2.10, 1 at 2.22 and 1 at 2.28 Å) [AgF₆ octahedron]", "Mg": "6 F (2 at 1.93 and 4 at 2.10 Å) [MgF₆ octahedron]", "F1 and F4": "2 Ag at 2.10 to 2.22 Å (178 to 180° apart) and 4 K at 2.97 to 3.08 Å", "F2": "2 Mg at 2.10 Å (180° apart) and 4 K at 2.88 Å", "F3": "1 Mg at 1.93 Å, 1 Ag at 2.28 Å and 4 K at 2.97 Å"}, "shortest_distances_of_other_pairs_Å": {"K–Mg": 3.57, "K–Ag": 3.71, "K–K": 3.96}, "lowest_mixture_of_other_formulas": [{"formula": "KAgF3", "space_group": "Pnma", "share_of_atoms": 0.667, "formation_energy_eV_per_atom": -2.045, "structure_is_from": "the Materials Project"}, {"formula": "KMgF3", "space_group": "Pm-3m", "share_of_atoms": 0.333, "formation_energy_eV_per_atom": -3.577, "structure_is_from": "the Materials Project"}], "energy_above_that_mixture_meV_per_atom": 29}, "notes_on_the_results": {"notes": ["Through its 6 F, Ag shares corners with 5 Ag (Ag–F–Ag 178 to 180°) and 1 Mg. Through its 6 F, Mg shares corners with 2 Ag and 4 Mg (Mg–F–Mg 180°). That count leaves out K.", "Weak moments appear on a coarse mesh of k-points, but not on the finest.", "Its Fermi level lies about 1.1 eV below a gap of about 2.8 eV, with 2 holes between them for every 15 atoms.", "By the formula's charges, there are holes on its Ag or its anions, which r²SCAN may spread too far. So the real crystal may have moments or a gap, as most other salts with such holes do in our calculations."]}, "run_times": {"relaxation_and_ground_state": ["The learned potential PET-MAD, first guess at the structure, which DFT may not use (15 atoms): 12 s on 4 vCPUs (AMD EPYC).", "r²SCAN single point, 10 runs (15 atoms): from 10 s (100 k-points, light settings) to 83 s (100 k-points, spin-polarised, light settings) on 4 vCPUs (Intel Xeon), summing to 5.3 min.", "r²SCAN single point, 24 runs (spin-polarised): from 9 s (30 atoms, 50 k-points, light settings) to 46 s (30 atoms, 64 k-points, light settings) on 16 vCPUs (Intel Xeon), summing to 7.6 min.", "r²SCAN relaxation (15 atoms, 243 k-points, spin-polarised, 6 steps): 17 s on 16 vCPUs (Intel Xeon).", "r²SCAN single point with band energies (15 atoms, 196 k-points, bands at 121 k-points): 19 s on 16 vCPUs (Intel Xeon).", "Together these used 2.5 vCPU-hours."]}}